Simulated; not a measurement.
{"material": "amorphous SiO₂/largely crystalline HfO₂ with an oxide layer of 50% Lu and 50% Pm", "family": "dipole layers between amorphous silica and largely crystalline hafnia", "design": {"dopant": "Lu", "codopant": "Pm", "share": 50}, "added_cations_1e14_per_cm2": {"Lu": 3.63, "Pm": 3.63}, "method": "Learned potentials made this structure. NEP89 quenched the two films, and PET-MAD relaxed them, and then, with every mass set to 25 u, melted the middle of the stack at 5000 K, held it at 3200 K for 4.5 ps, cooled it to 1400 K in 9 ps and then to 100 K, and relaxed it. r²SCAN in our DFT code at 500 eV (PAW, Γ point, dipole correction) then relaxed it for up to 12 steps, towards 0.12 eV/Å. Atoms tagged 0 stayed where the potentials put them, and those tagged 2 moved as one body. The undoped stacks' and crystalline oxides' values were calculated beforehand in our DFT code, with the same PAW files. A threshold shift is the vacuum step of a blank, which is the same stack with a layer of HfO₂, less this stack's. The learned potential is poor for open 4f shells, so it melted La in place of Pm, and only the DFT relaxation tells the two apart. There Pm is trivalent, with its 4f electrons held in the core, so their levels are left out of the gap.", "check_against_measurements": "This method missed its check: for six elements, differences between mean shifts were 0.32 V off, where 0.25 was allowed and predicting no change gives 0.44. That supports a large change's direction, and not its size. The other quantities are unchecked. No measured shift was compared for Lu. No measured shift was compared for Pm.", "limits": "There is no silicon channel, gate metal or fixed charge, and the layer was put at the interface by hand. The potentials have no explicit long-range electrostatics. PET-MAD's energies favour large dipoles more than r²SCAN's do, so it probably exaggerates differences between layers. The slab's free faces can set its gap. The melt's height is fixed by an assumed volume for each oxide, which the added thickness mostly repeats.", "note": "This is one small glass. Its step scatters from glass to glass by 0.6 to 1.2 V, depending on the layer, so only the mean of many is a prediction. A state's shares are as our DFT code divides it among the atoms, and another division would give other shares.", "caution": "Some of these results are doubtful; see the notes after them.", "zero_of_the_shifts": "The blank only adds HfO₂ to HfO₂, which should shift nothing, yet its vacuum step lies 0.26 ± 0.05 V from that of the stack with no layer, for an unknown cause. So the zero of these shifts is unsure by about that much, and those from the blank were mostly more negative than the measured ones.", "threshold_shift_of_all_cells_V": {"mean": -0.48, "standard_error": 0.073, "cells": 127, "mean_from_the_stack_with_no_layer": -0.215}, "r2SCAN": {"vacuum_step_hafnia_less_silica_eV": -0.927, "slab_gap_eV": 4.164, "highest_filled_state_shares": {"Si": 0.0, "O": 0.94, "Hf": 0.03, "Lu": 0.01, "Pm": 0.01}, "lowest_empty_state_shares": {"Si": 0.01, "O": 0.48, "Hf": 0.48, "Lu": 0.01, "Pm": 0.03}, "threshold_shift_V": -1.165, "largest_force_left_eV_per_angstrom": 0.808, "dopants": {"Lu": {"effective_coordination_number": 5.7, "oxygen_bond_angstrom": 2.219, "share_of_its_oxygens_on_Si": 0.68, "share_of_its_oxygens_on_Hf": 0.42}, "Pm": {"effective_coordination_number": 5.28, "oxygen_bond_angstrom": 2.384, "share_of_its_oxygens_on_Si": 0.38, "share_of_its_oxygens_on_Hf": 0.71}}, "Si_O_Si_bridges": 39, "oxygens_on_one_Si": 18, "O_O_bonds": 0}, "structure_from_the_learned_potentials": {"cell_angstrom": [10.5, 10.5, 29.0], "elements": "Si O Si Si Si O O O O Si O O Si O O O O O Si O O Si O O Si Si O Si O Si O O O O Si O O Si O Si O O O Si Si O Si Si Si O Si O O O Si O O O O O O O O Si O O O O O Si O O O Hf Hf Hf Hf Hf Hf O Hf O Hf O O O O O Hf Hf O O O O Hf O O O Hf O O O O O Hf O O O O Hf Hf Hf Hf O O O O O O O O Hf O Hf O O O Hf O O O O Hf O O O O Hf O Hf O O Hf O Lu O O Lu O Pm Pm Pm O O O O O O Pm O O Lu O Lu", "tags": "11110110001110111110001100100110001001000111100100111100011001000011011112122121111121212221122221111212121121221211221111211221112211222222122211111111111111111111", "positions_angstrom": [[8.428, 8.63, 12.046], [9.26, 10.076, 11.879], [4.926, 8.929, 10.179], [2.581, 7.754, 9.291], [8.864, 7.868, 6.299], [10.192, 2.007, 11.763], [2.035, 7.292, 10.751], [5.533, 2.681, 6.636], [7.373, 4.471, 5.996], [2.384, 2.802, 8.852], [0.254, 3.928, 19.107], [9.346, 4.063, 10.313], [6.188, 4.805, 13.893], [10.433, 10.126, 8.527], [5.328, 10.463, 10.466], [8.721, 1.162, 9.747], [8.447, 8.071, 10.531], [3.24, 1.635, 9.591], [7.602, 7.482, 9.272], [9.747, 3.645, 5.348], [7.304, 3.575, 8.441], [9.928, 2.061, 5.728], [4.506, 8.131, 11.56], [9.238, 7.888, 13.229], [4.35, 5.27, 8.756], [6.373, 3.944, 7.147], [3.473, 9.102, 9.435], [0.784, 9.171, 7.515], [3.167, 4.187, 8.637], [5.172, 3.725, 11.188], [0.815, 4.163, 12.353], [6.188, 0.344, 5.618], [8.029, 0.079, 7.463], [1.421, 7.861, 8.201], [0.189, 3.435, 11.057], [2.064, 2.247, 7.389], [4.922, 0.519, 7.97], [4.834, 0.779, 15.487], [10.311, 8.581, 6.378], [8.949, 4.845, 6.129], [3.718, 6.763, 8.836], [3.34, 6.551, 13.078], [4.738, 4.649, 14.62], [8.506, 4.553, 9.008], [4.794, 1.185, 9.523], [1.906, 10.106, 6.832], [2.13, 1.106, 6.255], [8.883, 1.103, 11.353], [5.07, 1.144, 6.47], [5.334, 5.141, 7.488], [0.82, 5.858, 15.745], [0.845, 2.249, 15.642], [5.572, 2.46, 10.192], [7.71, 5.889, 9.449], [7.746, 10.481, 5.857], [3.649, 1.097, 5.672], [9.071, 6.394, 5.624], [5.11, 5.012, 10.167], [4.579, 10.441, 16.858], [9.815, 1.931, 7.357], [0.899, 1.515, 5.257], [7.167, 9.296, 15.69], [9.45, 4.824, 7.686], [9.256, 0.728, 8.296], [8.181, 7.773, 7.784], [7.981, 8.925, 5.418], [6.234, 4.122, 12.4], [7.679, 1.622, 12.248], [8.751, 1.072, 5.14], [2.927, 7.717, 12.046], [6.106, 8.113, 9.428], [1.123, 3.096, 9.793], [1.804, 9.915, 15.669], [6.998, 9.105, 23.431], [8.676, 0.044, 16.594], [8.748, 6.521, 22.332], [5.246, 1.269, 22.329], [3.418, 0.088, 19.496], [5.246, 6.518, 22.333], [8.775, 2.355, 16.65], [6.953, 0.6, 19.715], [8.802, 1.292, 20.239], [6.907, 3.294, 16.789], [2.231, 8.963, 20.116], [1.745, 10.4, 23.8], [1.07, 7.372, 15.192], [0.001, 5.112, 21.852], [3.131, 1.919, 18.269], [10.498, 9.108, 23.432], [1.746, 6.519, 22.336], [10.494, 10.362, 21.847], [9.988, 5.233, 15.089], [8.655, 6.363, 20.093], [3.495, 10.357, 21.845], [10.497, 3.856, 23.433], [6.998, 2.382, 22.041], [1.745, 2.706, 23.857], [7.328, 9.958, 18.172], [10.441, 6.016, 19.285], [1.716, 1.127, 20.271], [8.246, 4.425, 18.192], [8.748, 7.957, 23.859], [0.025, 8.237, 18.852], [5.246, 10.398, 23.802], [6.913, 5.812, 19.072], [10.498, 7.638, 22.041], [9.989, 0.663, 18.141], [5.103, 1.114, 20.204], [8.745, 10.398, 23.806], [3.431, 7.255, 19.504], [8.748, 1.27, 22.331], [3.497, 9.105, 23.43], [0.461, 10.0, 19.718], [1.747, 7.959, 23.86], [3.611, 1.794, 15.301], [2.373, 8.99, 12.792], [6.999, 10.355, 21.846], [3.496, 7.632, 22.044], [3.425, 5.331, 18.588], [2.928, 7.56, 17.565], [9.768, 8.941, 16.243], [5.775, 8.792, 17.243], [10.496, 2.39, 22.038], [1.198, 8.455, 17.043], [5.783, 4.755, 17.52], [6.998, 7.632, 22.042], [8.744, 5.148, 23.803], [2.181, 1.2, 16.576], [7.058, 7.203, 17.736], [6.608, 6.394, 13.827], [5.247, 2.706, 23.856], [3.493, 5.105, 21.85], [9.268, 2.618, 18.644], [6.268, 1.607, 15.62], [6.994, 5.106, 21.848], [3.496, 2.383, 22.042], [5.245, 5.147, 23.806], [3.496, 3.854, 23.433], [8.748, 2.706, 23.859], [1.744, 1.271, 22.328], [4.72, 8.98, 19.069], [5.247, 7.957, 23.856], [6.997, 3.854, 23.431], [1.747, 5.149, 23.812], [5.205, 8.077, 13.771], [5.043, 10.268, 14.223], [3.77, 3.493, 11.91], [7.086, 0.332, 13.777], [1.682, 6.312, 20.216], [2.632, 3.646, 19.749], [8.36, 7.038, 15.396], [0.478, 9.478, 13.886], [6.955, 8.989, 12.643], [1.842, 10.188, 18.09], [4.996, 7.545, 15.849], [7.08, 2.196, 18.557], [9.027, 0.589, 14.66], [7.339, 4.153, 14.912], [9.7, 2.978, 14.371], [0.397, 6.238, 17.303], [5.284, 6.492, 20.133], [4.01, 5.712, 16.555], [2.165, 4.99, 15.551], [2.807, 4.511, 13.407]]}, "structure_after_r2SCAN": {"cell_angstrom": [10.5, 10.5, 29.0], "elements": "Si O Si Si Si O O O O Si O O Si O O O O O Si O O Si O O Si Si O Si O Si O O O O Si O O Si O Si O O O Si Si O Si Si Si O Si O O O Si O O O O O O O O Si O O O O O Si O O O Hf Hf Hf Hf Hf Hf O Hf O Hf O O O O O Hf Hf O O O O Hf O O O Hf O O O O O Hf O O O O Hf Hf Hf Hf O O O O O O O O Hf O Hf O O O Hf O O O O Hf O O O O Hf O Hf O O Hf O Lu O O Lu O Pm Pm Pm O O O O O O Pm O O Lu O Lu", "tags": "11110110001110111110001100100110001001000111100100111100011001000011011112122121111121212221122221111212121121221211221111211221112211222222122211111111111111111111", "positions_angstrom": [[8.268, 8.782, 11.913], [9.224, 10.157, 11.771], [4.866, 8.869, 10.152], [2.555, 7.725, 9.296], [8.864, 7.868, 6.299], [10.286, 1.976, 11.695], [1.942, 7.245, 10.714], [5.533, 2.681, 6.636], [7.373, 4.471, 5.996], [2.384, 2.802, 8.852], [-0.048, 4.19, 18.716], [9.341, 4.072, 10.311], [6.022, 5.082, 13.723], [10.433, 10.126, 8.527], [5.249, 10.415, 10.459], [8.708, 1.235, 9.694], [8.385, 8.158, 10.439], [3.207, 1.612, 9.588], [7.547, 7.482, 9.234], [9.747, 3.645, 5.348], [7.304, 3.575, 8.441], [9.928, 2.061, 5.728], [4.474, 7.936, 11.466], [8.996, 7.981, 13.099], [4.35, 5.27, 8.756], [6.373, 3.944, 7.147], [3.409, 9.09, 9.439], [0.784, 9.171, 7.515], [3.167, 4.187, 8.637], [5.113, 3.704, 11.148], [0.726, 4.137, 12.39], [6.188, 0.344, 5.618], [8.029, 0.079, 7.463], [1.421, 7.861, 8.201], [0.193, 3.451, 11.037], [2.064, 2.247, 7.389], [4.922, 0.519, 7.97], [4.421, 1.225, 14.877], [10.311, 8.581, 6.378], [8.949, 4.845, 6.129], [3.718, 6.763, 8.836], [3.198, 6.124, 12.899], [4.718, 4.664, 14.633], [8.496, 4.561, 9.006], [4.759, 1.155, 9.52], [1.906, 10.106, 6.832], [2.13, 1.106, 6.255], [8.923, 1.204, 11.28], [5.07, 1.144, 6.47], [5.334, 5.141, 7.488], [0.582, 6.081, 15.416], [0.523, 2.713, 15.581], [5.554, 2.435, 10.161], [7.697, 5.897, 9.452], [7.746, 10.481, 5.857], [3.649, 1.097, 5.672], [9.071, 6.394, 5.624], [5.086, 4.998, 10.157], [4.094, 10.818, 16.188], [9.815, 1.931, 7.357], [0.899, 1.515, 5.257], [6.705, 9.604, 15.195], [9.45, 4.824, 7.686], [9.256, 0.728, 8.296], [8.181, 7.773, 7.784], [7.981, 8.925, 5.418], [6.144, 4.23, 12.337], [7.743, 1.919, 12.056], [8.751, 1.072, 5.14], [2.911, 7.409, 12.036], [6.049, 8.104, 9.344], [1.128, 3.152, 9.774], [1.198, 10.294, 15.306], [6.575, 9.461, 22.981], [8.409, 0.201, 16.19], [8.325, 6.877, 21.882], [4.823, 1.625, 21.88], [3.008, 0.425, 19.153], [4.823, 6.875, 21.884], [8.331, 2.63, 16.247], [6.546, 1.029, 19.257], [8.405, 1.655, 19.781], [6.484, 3.639, 16.36], [1.808, 9.284, 19.736], [1.322, 10.756, 23.351], [0.887, 7.592, 14.88], [-0.422, 5.468, 21.403], [2.789, 2.25, 17.878], [10.074, 9.464, 22.982], [1.323, 6.875, 21.887], [10.07, 10.718, 21.398], [9.774, 5.474, 14.713], [8.272, 6.746, 19.703], [3.072, 10.713, 21.396], [10.074, 4.212, 22.984], [6.575, 2.738, 21.592], [1.321, 3.062, 23.408], [6.883, 10.414, 17.684], [10.018, 6.241, 18.887], [1.284, 1.483, 19.834], [8.017, 4.848, 17.799], [8.325, 8.313, 23.409], [-0.382, 8.556, 18.448], [4.823, 10.754, 23.353], [6.557, 6.198, 18.674], [10.075, 7.994, 21.592], [9.615, 0.902, 17.711], [4.693, 1.493, 19.776], [8.322, 10.754, 23.357], [3.021, 7.564, 19.119], [8.325, 1.626, 21.882], [3.074, 9.461, 22.98], [0.061, 10.308, 19.314], [1.324, 8.315, 23.41], [3.136, 2.221, 14.688], [2.534, 8.723, 12.906], [6.576, 10.711, 21.396], [3.073, 7.988, 21.595], [3.095, 5.627, 18.251], [2.527, 7.846, 17.202], [9.346, 9.003, 15.853], [5.37, 9.194, 16.823], [10.073, 2.746, 21.589], [0.805, 8.737, 16.703], [5.481, 5.11, 17.244], [6.575, 7.988, 21.593], [8.321, 5.504, 23.354], [1.859, 1.497, 16.222], [6.667, 7.599, 17.321], [6.292, 6.689, 13.646], [4.824, 3.062, 23.406], [3.07, 5.461, 21.4], [8.914, 2.948, 18.168], [5.831, 2.052, 15.116], [6.571, 5.462, 21.398], [3.073, 2.739, 21.593], [4.822, 5.503, 23.356], [3.072, 4.21, 22.984], [8.325, 3.062, 23.41], [1.321, 1.627, 21.878], [4.286, 9.378, 18.59], [4.824, 8.313, 23.407], [6.574, 4.21, 22.982], [1.324, 5.505, 23.363], [5.06, 8.564, 13.598], [4.719, 10.783, 13.597], [3.746, 3.337, 11.87], [6.852, 0.691, 13.463], [1.264, 6.625, 19.772], [2.212, 3.963, 19.321], [8.104, 7.123, 15.131], [0.413, 9.354, 13.485], [6.809, 9.292, 12.37], [1.504, 10.489, 17.7], [4.569, 7.897, 15.534], [6.696, 2.655, 18.168], [8.82, 0.839, 14.364], [7.301, 4.591, 14.69], [9.416, 3.209, 14.168], [0.035, 6.516, 16.926], [4.915, 6.914, 19.698], [3.712, 6.036, 16.242], [1.919, 5.194, 15.361], [2.715, 4.087, 13.496]]}, "notes_on_the_results": {"known_limit": "Where our DFT code holds a lanthanide's 4f shell in the core, it uses pslibrary's PAW files with an added f projector. That projector was set by agreement with VASP, so a repeat in VASP isn't wholly independent. "}, "run_times": ["melt and quench of 2 cells with the learned potential PET-MAD, 64 runs (164 atoms): 2,799 to 5,466 s each on 4 vCPUs (AMD EPYC, Intel Xeon).", "r²SCAN relaxation in our DFT code, 128 runs (164 atoms): 192 to 1,588 s each on 16 vCPUs (AMD EPYC, Intel Xeon).", "HSE06 single point in our DFT code, 4 runs (164 atoms): 889 to 1,066 s each on 16 vCPUs (Intel Xeon)."]}